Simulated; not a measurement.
{"formula": "Ba6Sr3Zn", "space_group": "P2_1/m", "property": "relaxed structure and formation energy", "method": {"name": "r²SCAN", "program": "dft", "known_error": "On alloys and other crystals with few anions or none in our tests, it missed measured formation enthalpies by 0.05 eV per atom and volumes by 1.5% on average. Its competing phases and elements may have used any of our builds. Put on one zero, their energies agreed within 0.13 meV per atom in nine of ten, but about one magnetic run in fifty ended in another state."}, "notes": ["DFT took every step of the relaxation. No distortion of lower symmetry was looked for, except any that an order of spins or orbitals brings, so the crystal may be unstable against one.", "The hull is built from a list of measured and predicted phases of these elements, in the same method. Most of those were relaxed by a learned potential and then loosely by DFT, which in a few left the potential's cell as it was.", "The states at the Fermi level are averaged over about 0.1 eV.", "A label such as Ba1 counts that element's sites, in the structure's order.", "The formation energy is relative to bcc Ba, fcc Sr (ferromagnetic in r²SCAN, unlike the real metal; the moments lower that metal by about 8 meV per Sr atom) and hcp Zn.", "Our list of phases has no other structure of this formula, so none was compared.", "r²SCAN can give a metal moments that are too large, or that the real one lacks, and can choose the wrong order."], "caution": "Some of these results are doubtful; see the notes after them.", "structure": {"cell": {"a": 15.656, "b": 4.388, "c": 17.454, "beta": 107.15}, "sites": [["Ba", "2e", 0.0991, 0.25, 0.3264], ["Ba", "2e", 0.2067, 0.25, 0.1103], ["Ba", "2e", 0.3551, 0.25, 0.7354], ["Ba", "2e", 0.6172, 0.25, 0.7027], ["Ba", "2e", 0.7591, 0.25, 0.1184], ["Ba", "2e", 0.8717, 0.25, 0.4163], ["Sr", "2e", 0.0216, 0.25, 0.8929], ["Sr", "2e", 0.3703, 0.25, 0.5043], ["Sr", "2e", 0.4508, 0.25, 0.0803], ["Zn", "2e", 0.1069, 0.25, 0.7336]], "relaxed_in": "r²SCAN", "before_relaxation": {"source": "a calculated one from the Alexandria database", "space_group": "P2_1/m", "cell": {"a": 15.413, "b": 4.31, "c": 17.389, "beta": 105.89}, "sites": [["Ba", "2e", 0.1031, 0.25, 0.3268], ["Ba", "2e", 0.2065, 0.25, 0.1044], ["Ba", "2e", 0.3458, 0.25, 0.7325], ["Ba", "2e", 0.6172, 0.25, 0.7054], ["Ba", "2e", 0.7568, 0.25, 0.1106], ["Ba", "2e", 0.874, 0.25, 0.4246], ["Sr", "2e", 0.0174, 0.25, 0.891], ["Sr", "2e", 0.3749, 0.25, 0.5069], ["Sr", "2e", 0.4595, 0.25, 0.0875], ["Zn", "2e", 0.1052, 0.25, 0.732]]}}, "values": {"formation_energy_eV_per_atom": 0.009, "energy_above_hull_meV_per_atom": 65, "cohesive_energy_eV_per_atom": 1.9, "band_gap_eV": 0.0, "states_at_fermi_level_per_eV_per_atom": 0.79, "unenhanced_sommerfeld_coefficient_mJ_per_K2_per_mol_of_atoms": 1.87, "density_g_per_cm3": 3.34, "volume_Å3_per_atom": 57.29, "magnetic_order": "antiferromagnetic", "kind_of_order_is_decided_in_this_method": true, "net_moment_μB_per_formula_unit": 0.0, "dimensions_of_bonding": 3, "is_polar": false, "nearest_neighbours_Å": {"Sr–Zn": 3.42, "Ba–Zn": 3.51, "Ba–Sr": 4.01, "Ba–Ba": 4.15}, "neighbours": {"Ba1": "2 Zn at 3.78 Å (71° apart), 8 Ba at 4.29 to 5.11 Å and 3 Sr (2 at 4.33 and 1 at 4.46 Å)", "Ba2": "4 Sr (1 at 4.01, 1 at 4.04 and 2 at 4.18 Å) and 7 Ba at 4.21 to 4.72 Å", "Ba3": "1 Zn at 3.88 Å, 3 Sr (1 at 4.11 and 2 at 4.32 Å) and 7 Ba at 4.15 to 4.39 Å", "Ba4": "7 Ba (5 at 4.21 to 4.39 and 2 at 5.11 Å) and 5 Sr (2 at 4.28, 1 at 4.36 and 2 at 4.76 Å)", "Ba5": "2 Zn at 3.56 Å (76° apart), 5 Sr (2 at 4.13, 2 at 4.57 and 1 at 4.67 Å) and 6 Ba (2 at 4.15, 2 at 4.39 and 2 at 4.72 Å)", "Ba6": "2 Zn at 3.51 Å (78° apart), 10 Ba at 4.29 to 4.97 Å and 2 Sr at 4.92 Å", "Sr1": "1 Zn at 3.42 Å, 7 Ba at 4.04 to 4.33 Å and 2 Sr at 4.39 Å", "Sr2": "7 Ba at 4.11 to 4.92 Å and 4 Sr (2 at 4.39 and 2 at 4.66 Å)", "Sr3": "8 Ba at 4.01 to 4.76 Å and 4 Sr (2 at 4.20 and 2 at 4.39 Å) [cuboctahedron]", "Zn": "1 Sr at 3.42 Å and 7 Ba at 3.51 to 3.88 Å"}, "lowest_mixture_of_other_formulas": [{"formula": "Ba13Sr2", "space_group": "P-1", "share_of_atoms": 0.445, "formation_energy_eV_per_atom": -0.022, "structure_is_from": "Alexandria"}, {"formula": "Ba2Zn", "space_group": "I4/mmm", "share_of_atoms": 0.3, "formation_energy_eV_per_atom": -0.149, "structure_is_from": "the Materials Project"}, {"formula": "BaSr17", "space_group": "C2/m", "share_of_atoms": 0.255, "formation_energy_eV_per_atom": -0.006, "structure_is_by_analogy": true}], "energy_above_that_mixture_meV_per_atom": 65, "lower_form_from_a_second_start": {"space_group": "P2_1/m", "cell": {"a": 14.797, "b": 4.363, "c": 21.659, "beta": 122.31}, "sites": [["Ba", "2e", 0.0513, 0.25, 0.3552], ["Ba", "2e", 0.1609, 0.25, 0.0909], ["Ba", "2e", 0.4856, 0.25, 0.7585], ["Ba", "2e", 0.7172, 0.25, 0.6891], ["Ba", "2e", 0.7223, 0.25, 0.1805], ["Ba", "2e", 0.8284, 0.25, 0.4276], ["Sr", "2e", 0.0538, 0.25, 0.8573], ["Sr", "2e", 0.3871, 0.25, 0.518], ["Sr", "2e", 0.3897, 0.25, 0.0258], ["Zn", "2e", 0.1485, 0.25, 0.6813]]}}, "notes_on_the_results": {"notes": ["Started from a learned potential's guess instead, DFT relaxes the crystal into another form, with space group P2_1/m and 59.09 Å³ per atom, which is 23 meV per atom lower, and which the energy above the hull doesn't count. That form is antiferromagnetic, with moments of up to 0.06 μB within atomic spheres.", "Neighbours in that form: Ba1 has 2 Zn at 3.41 Å (80° apart), 8 Ba at 4.28 to 4.59 Å and 3 Sr (1 at 4.29 and 2 at 4.55 Å). Ba2 has 4 Sr (1 at 4.31, 1 at 4.42 and 2 at 4.46 Å) and 8 Ba at 4.36 to 4.95 Å. Ba3 has 1 Zn at 4.33 Å, 9 Ba at 4.36 to 4.95 Å and 3 Sr (2 at 4.56 and 1 at 4.60 Å). Ba4 has 4 Sr (1 at 4.27, 1 at 4.32 and 2 at 4.46 Å) and 7 Ba at 4.36 to 4.64 Å. Ba5 has 2 Zn at 3.35 Å (81° apart), 5 Sr (1 at 4.22, 2 at 4.39 and 2 at 4.42 Å) and 5 Ba (1 at 4.28, 2 at 4.36 and 2 at 4.51 Å). Ba6 has 2 Zn at 3.36 Å (81° apart), 10 Ba at 4.34 to 4.83 Å and 2 Sr at 4.51 Å. Sr1 has 3 Sr (1 at 4.32 and 2 at 4.36 Å) and 8 Ba at 4.32 to 4.55 Å. Sr2 has 7 Ba at 4.27 to 4.60 Å and 4 Sr (2 at 4.36 and 2 at 4.39 Å). Sr3 has 6 Ba at 4.22 to 4.56 Å and 5 Sr (1 at 4.32, 2 at 4.36 and 2 at 4.54 Å). Zn has 6 Ba (2 at 3.35, 2 at 3.36 and 2 at 3.41 Å) [trigonal prism].", "The other values and the later notes are of the crystal, and not of that form."]}, "run_times": {"relaxation_and_ground_state": ["The learned potential PET-MAD, first guess at the structure, which DFT may not use (20 atoms): 10 s on 4 vCPUs (Intel Xeon).", "r²SCAN single point, 41 runs: from 9 s (20 atoms, 40 k-points, light settings) to 8.4 min (40 atoms, 24 k-points, spin-polarised, light settings) on 16 vCPUs, summing to 1.8 h.", "r²SCAN relaxation, 24 runs: from 28 s (20 atoms, 84 k-points, 2 steps) to 36 min (20 atoms, 42 k-points, spin-polarised, 27 steps) on 16 vCPUs, summing to 3.9 h.", "r²SCAN single point, 2 runs (spin-polarised): 15 min (40 atoms, 20 k-points, light settings) and 16 min (20 atoms, 12 k-points) on 16 vCPUs.", "r²SCAN single point with band energies (40 atoms, 48 k-points, bands at 53 k-points, spin-polarised): 7.3 min on 16 vCPUs (Intel Xeon).", "Together these used 102 vCPU-hours."]}}